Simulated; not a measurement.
{"material": "amorphous Si₈₀Mg₂₀ oxide", "nominal_atomic_percent": {"Mg": 7.14, "O": 64.29, "Si": 28.57}, "how_its_cells_were_made": "The learned potential PET-MAD-S 1.6 cooled 6 melts of about 98 atoms (starting temperature 3900 to 4500 K) at 85 to 98 K/ps, with its pressure corrected to DFT's, to 45% of their starting temperature, and then to 300 K in a few ps. VASP, in r²SCAN+rVV10 without spin, then relaxed each glass's atoms and volume at 0 K. Springs kept the hot anions from pairing. So fast a quench leaves more disorder than a real glass has, and the composition may really crystallise or unmix.", "cells": 6, "density": {"method": "The volume that VASP's r²SCAN+rVV10 gave after the learned potential's quench.", "known_error": "It was 4% from the measured density (root mean square) in 45 oxide glasses and dense films.", "g_per_cm3": 2.4}, "thermal_conductivity": {"method": "Calculated by the harmonic theory of Allen and Feldman, in r²SCAN+rVV10 without spin, by our plane-wave PAW DFT code. That relaxed each cell's atoms again at its volume, to 0.003 eV/Å, and found its force constants by perturbation theory, at 500 eV and Γ. They were interpolated to 4×4×4 wavevectors, with the long-ranged forces of the Born charges. A mode's diffusivity sums its couplings to the others by the heat flux, and we gave that sum's delta function a Gaussian's standard deviation of 1.4 to 1.5 meV, which is four spacings of the lower half of the modes. The modes have Bose–Einstein statistics, and the structure is frozen at every temperature. Anharmonicity, the long free paths of sound waves, any electrons' heat and a film's interfaces are left out.", "known_error": "It usually reads low, and it failed its check on films. For about 55 bulk oxide glasses at room temperature, it gave a median 0.8 of the measured value, and 0.65 to 1.1 for eight in ten. About a quarter of those were measured as diffusivities, which we multiplied by our own heat capacities. For 19 oxide and nitride films the median was 0.8 too, but that range was 0.5 to 1.6, and it predicted the changes between one laboratory's films no better than assuming none. In–Zn and In–Ga–Zn oxides read 0.45 to 0.75, and no oxide of Hf or Zr could be checked. Other temperatures are nearly unchecked, and the cold values can be much lower still, as Si₃N₄'s was at 100 K.", "numerical_tests": "In tests on three to fourteen oxide cells each, other k-points, a higher cutoff or HSE06 moved the value at 300 K by under 2%. Twice the atoms moved Al₂O₃'s by 2%, and SiO₂'s by −1 ± 8%. VASP's force constants, with our own sum, agreed within 3% in two cells.", "cautions": ["Some of these results are doubtful; see the notes after them."], "at_300_k_w_per_m_k": 0.943, "its_standard_error_over_the_cells": 0.03, "by_cell_at_300_k_w_per_m_k": {"1": 0.951, "2": 0.935, "3": 0.898, "4": 0.89, "5": 1.06, "6": 0.922}, "thermal_diffusivity_at_300_k_mm2_per_s": 0.517, "by_temperature_w_per_m_k": {"100 K": 0.464, "150 K": 0.652, "200 K": 0.781, "250 K": 0.874, "300 K": 0.943, "400 K": 1.04, "500 K": 1.09, "600 K": 1.13}, "notes_on_the_results": {"cautions": ["In cell 5, some interpolated modes away from Γ are imaginary, and are left out."]}}, "minimum_thermal_conductivity": {"method": "Cahill and Pohl's formula, for comparison, with the speeds of sound from Voigt's averages of VASP's r²SCAN+rVV10 elastic constants. For those a learned potential proposed how the ions follow a strain.", "known_error": "For about 75 oxides and nitrides, the value at 300 K was a median 1.0 times the measured one, and 0.7 to 1.6 for eight in ten. Such cells' Young's moduli average about a fifth under the measured ones, so the speeds are probably a tenth low.", "longitudinal_and_transverse_speeds_km_per_s": [5.8, 3.43], "at_300_k_w_per_m_k": 1.1, "at_high_temperature_w_per_m_k": 1.2}, "thermodynamics": {"method": "Our harmonic sums over the same r²SCAN+rVV10 modes of our DFT code, at constant volume.", "known_error": "They weren't checked against measurements. They leave out anharmonicity, expansion, the glass transition and the configurational entropy.", "heat_capacity_j_per_g_k": {"100 K": 0.268, "150 K": 0.427, "200 K": 0.559, "250 K": 0.668, "300 K": 0.759, "400 K": 0.896, "500 K": 0.988, "600 K": 1.05}, "vibrational_entropy_at_300_k_j_per_k_and_mole_of_atoms": 14.4, "zero_point_energy_mev_per_atom": 100.0}, "vibrations": {"method": "Our sums over the same harmonic r²SCAN+rVV10 modes and Allen–Feldman diffusivities of our DFT code, with the cells pooled. A participation ratio is 1 where all atoms share a mode's energy equally.", "known_error": "They weren't checked against measurements. In four cells of various glasses, VASP's wavenumbers agreed within about 5 cm⁻¹ (root mean square). So small a cell describes the lowest band poorly, and overstates a localised mode's participation ratio.", "columns": ["per cent of the modes", "their mean diffusivity in mm²/s", "per cent of the conductivity at 300 K", "their mean participation ratio at Γ", "per cent of the infrared intensity at Γ, by the Born charges of every cell"], "by_wavenumber_per_cm": {"0 to 100": [5.6, 0.97, 16.9, 0.49, 0.2], "100 to 200": [12.1, 0.755, 27.8, 0.47, 1.0], "200 to 300": [12.8, 0.586, 21.1, 0.46, 1.9], "300 to 400": [13.2, 0.454, 15.2, 0.49, 4.9], "400 to 500": [12.4, 0.339, 9.2, 0.48, 10.8], "500 to 600": [6.9, 0.272, 3.5, 0.37, 5.2], "600 to 700": [5.1, 0.259, 2.0, 0.35, 3.7], "700 to 800": [6.0, 0.256, 1.8, 0.31, 4.5], "800 to 900": [5.6, 0.143, 0.8, 0.19, 8.0], "900 to 1000": [3.9, 0.094, 0.3, 0.09, 14.2], "1000 to 1100": [7.9, 0.175, 0.7, 0.18, 28.6], "1100 to 1200": [6.7, 0.262, 0.7, 0.19, 14.9], "1200 to 1300": [1.8, 0.213, 0.1, 0.1, 2.2]}}, "dielectric_response": {"method": "Perturbation theory in r²SCAN+rVV10 by our DFT code, on a shifted 2×2×2 mesh, with the ions' part from the harmonic modes at Γ. One soft mode can dominate that part in a cell, so these are medians over every cell.", "known_error": "These weren't themselves checked against measurements. In 356 oxide cells both constants were a median 2% above those of a method in VASP, whose static constant erred by about 25% against measured oxides. That one was 1.6 to 1.8 times too high for five of nine films with much La or Zr, and only 0.4 to 0.6 of the four highest measured constants, those of Nb₂O₅, SrTa₂O₆, LaLuO₃ and a bismuth borate.", "electronic_dielectric_constant": 2.28, "static_dielectric_constant": 4.88, "mean_born_charges_e": {"Mg": 1.99, "O": -1.62, "Si": 3.15}}, "run_times": ["r²SCAN+rVV10 relaxation, perturbation theory with a field and Allen–Feldman sums in our DFT code, 6 runs (98 to 101 atoms): 384 to 501 s each on 16 vCPUs (AMD EPYC)."]}